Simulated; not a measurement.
{"formula": "SrScZn4", "space_group": "P6/mmm", "property": "optical response and colour of a metal", "method": {"name": "r²SCAN", "program": "dft", "known_error": "In our tests on 21 metals, its reflectance near 633 nm missed the measured one by 4 percentage points in the median, but by 19 to 28 in copper, TiN and AuAl₂, and in an earlier test by 38 in VN."}, "notes": ["The spectrum is that of independent particles, without local fields or spin–orbit coupling. The free electrons' damping isn't calculated, but taken as 0.1 eV. The transitions between bands are smeared by 0.1 eV, and their lifetimes, which would smooth peaks and dips, are left out.", "A reflectance is a flat surface's at normal incidence, and the colour is that of its mirror reflection in daylight. They and ε are means over polarisations. The film is free-standing and has that mean ε, and the sunlight is AM1.5G. The sphere is far smaller than the wavelength, and a value for a range is a mean over photon energy. The dip is the lowest clear local minimum from 390 to 750 nm, and its place is only rough.", "The lowest plasmon is taken as the first energy at which ε₁ rises through zero with an ε₂ under 2, or under 5 if that zero is sharp. The strongest peak of energy loss can lie far higher. Over 8 eV ε₁ often grazes zero, so the plasmon can be many eV wide, and another zero could have counted. Its energy hasn't been tested against measurement."], "structure": {"cell": {"a": 4.418, "c": 7.388}, "sites": [["Sr", "1a", 0, 0, 0], ["Sc", "1b", 0, 0, 0.5], ["Zn", "4h", "1/3", "2/3", 0.3145]], "relaxed_in": "r²SCAN", "starting_structure": "a guess, made by putting other elements into another crystal's structure, and relaxing or resizing it with learned potentials"}, "values": {"unscreened_plasma_energy_of_free_electrons_eV": 3.93, "least_unscreened_plasma_energy_over_polarisations_eV": 2.47, "polarisation_of_plasmon_and_onset": "across c", "lowest_plasmon_eV": 11.57, "interband_onset_eV": null, "reflectance_percent": {"450 nm": 46, "550 nm": 46, "633 nm": 58, "650 nm": 60}, "permittivity_at_633_nm": {"ε1": -4.6, "ε2": 15}, "dip_in_reflectance": {"wavelength_nm": 560, "reflectance_percent": 45}, "interband_ε2": {"0.5 eV": 23, "0.75 eV": 25, "1 eV": 27, "1.25 eV": 19, "1.5 eV": 20, "2 eV": 14, "3 eV": 11, "5 eV": 5.4}, "plasmonic_quality_−ε1/ε2_at_633_nm": 0.3, "colour_CIELAB": {"L*": 75, "a*": 4, "b*": 1, "C*": 5}, "sunlight_absorbed_by_an_opaque_piece_percent": 44, "daylight_through_a_10_nm_film_percent": 32, "width_of_hyperbolic_range_eV": 0.0, "absorption_of_a_small_sphere_in_water_um2_per_um3": {"400 to 700 nm": 21, "700 to 1350 nm": 4.7}, "mean_interband_ε2_from_800_to_2500_nm": 23}, "ground_state": {"method": "r²SCAN", "program": "dft", "energy_above_hull_meV_per_atom": 0, "magnetic_order": "none"}, "notes_on_the_results": {"notes": ["The free electrons' plasma energy is 3.93 eV (4.5 across c and 2.5 along c). The plasmon is given for light polarised across c, where the crystal conducts best. That polarisation's ε₁ first rises through zero at 2.17 eV, but with an ε₂ of 8.6 that is too damped to count as a plasmon. The lowest zero that is sharp, or has little loss, is the plasmon at 11.57 eV.", "Up to 8 eV, the mean ε₂ of the transitions between bands has local peaks of 27 at 1.0 eV, 23 at 1.6 eV and 7.0 at 5.4 eV. For light polarised across c, the ε₂ of the transitions between bands is already over 1 at 0.3 eV, the lowest energy that is looked at, so no onset is given. A clear window, in which it stays under 1 just above the plasmon, is looked for only where the plasmon lies under 5 eV.", "At 633 nm, depending on the polarisation, it reflects 56% across c and 61% along c, a contrast of 6 points by the unrounded values.", "Between 0.5 and 5 eV, a small sphere of it in water absorbs with its most prominent peak at 4.50 eV, where its cross-section for each volume is 85 μm² per μm³ and ε is −1.5 + 4.5i for the polarisation that absorbs most. The sphere's plasmon needs ε₁ near −3.5 and a small ε₂.", "From 0.49 eV to 1.86 eV, ε₁ is negative for one polarisation and positive for another, and that is the widest of several such stretches. But to count as hyperbolic it has to be larger in size than ε₂ in both, and no such range is 0.05 eV wide. Within that stretch it comes nearest at 0.57 eV, where ε is −33 + 41i across c and 6.9 + 8.9i along c."]}, "run_times": {"this_property": ["r²SCAN single point with independent-particle optics (6 atoms, 600 k-points, 47 empty bands, k·p interpolation between the k-points): 5.9 min on 4 vCPUs (AMD EPYC)."]}}